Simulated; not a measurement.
{"material": "Li(110) on MoB(112) (α-MoB structure)", "family": "metal films on borides", "design": {"metal": "Li(110)", "substrate": "MoB(112)"}, "interface": "Li(110) on MoB(112) (α-MoB structure)", "metal_structure": "bcc", "model": "A clean film on a clean face, at 0 K. It is strained to a common cell with at least six of its atoms to a layer, and never to a smaller one or a multiple of that, even where the two lattices match, so it usually meets the face at many different sites. The work of adhesion is the work to part them, or twice the metal's surface energy if that is less. The contact angle follows from it by the Young–Dupré equation.", "method": "r²SCAN+rVV10 with PAW at 450 eV, in the DFT code. The learned potential PET-MAD searched for the face's reconstruction and the film's placing, and DFT relaxed the lowest that it found, with the ceramic's lower half held and the film's outer layers rigid. There is no dipole correction. Each material's crystal and surface energy, and an insulator's band edges, were calculated once beforehand, and aren't among this design's timed runs.", "check_against_measurements": {"summary": "The work of adhesion was compared with published wetting, mostly read at second hand (Samsonov 1973, Passerone 2006 and 2007, and others). Nearly all is of liquid drops, whose works were divided by 0.78, the median ratio of the liquids' measured tensions to the calculated surface energies. On 18 pairs, changes were 1.21 J/m² off, against 1.36 for predicting none. All 18 were calculated to wet fully, though 13 were measured at over 90°, perhaps on oxidised faces. Each value is then twice the metal's surface energy, whatever the substrate. With one disputed pair, Cu on TiB₂, the method is no better than predicting no change. The height is unchecked. Those pairs are all on TiB₂, ZrB₂ and HfB₂, so the other borides are unchecked, as are films of Sb, Bi and compounds.", "properties": {"work of adhesion": {"bar": "missed, with an error in a change of 1.21 J/m² where at most 0.45 was allowed, and 55% of signs right where 80% were needed", "least_change_taken_as_resolved": "1.3 J/m²"}}}, "caution": "Some of these results are doubtful; see the notes after them.", "work_of_adhesion_J_per_m2": 1.1, "work_to_part_J_per_m2": 2.33, "work_to_part_before_sides_relax_J_per_m2": 2.68, "work_to_part_by_PET_MAD_J_per_m2": 2.13, "given_back_as_sides_relax_J_per_m2": {"film": 0.25, "ceramic": 0.09}, "contact_angle_degrees": 0, "metal_surface_energy_J_per_m2": 0.55, "ceramic_surface_energy_mean_of_both_faces_J_per_m2": 3.06, "first_layer_above_highest_ceramic_atom_angstrom": 1.8, "first_layer_to_nearest_ceramic_atom": {"Li–B": {"least_angstrom": 2.17, "mean_angstrom": 2.28, "film_atoms": 9, "film_atoms_near_the_least": 8, "near_means_within_angstrom": 0.35}, "Li–Mo": {"least_angstrom": 2.73, "mean_angstrom": 2.86, "film_atoms": 9, "film_atoms_near_the_least": 9, "near_means_within_angstrom": 0.35}}, "in_the_top_angstrom_of_a_cell_of_the_bare_face": "4 B and 4 Mo", "area_angstrom2": 77.0, "film_principal_strains": [0.0279, -0.025], "angle_as_laid_between_film_shortest_in_plane_bond_and_face_shortest_repeat_degrees": 0.0, "k_mesh": [3, 3, 1], "crystals": ["MoB is indexed in I41/amd, with a = 3.111 Å, c = 16.931 Å, as DFT relaxed it. It started from the Crystallography Open Database's entry 9008953, which PET-MAD relaxed first."], "structure_relaxed_by_PET_MAD": {"cell_angstrom": [[0.0, 8.747, 0.0], [-8.8, 0.0, 0.0], [0.0, 0.0, 27.481]], "elements": ["B", "B", "B", "B", "Mo", "Mo", "Mo", "Mo", "Mo", "Mo", "Mo", "Mo", "B", "B", "B", "B", "B", "B", "B", "B", "Mo", "Mo", "Mo", "Mo", "Mo", "Mo", "Mo", "Mo", "B", "B", "B", "B", "B", "B", "B", "B", "Mo", "Mo", "Mo", "Mo", "Mo", "Mo", "Mo", "Mo", "B", "B", "B", "B", "B", "B", "B", "B", "Mo", "Mo", "Mo", "Mo", "Mo", "Mo", "Mo", "Mo", "B", "B", "B", "B", "Li", "Li", "Li", "Li", "Li", "Li", "Li", "Li", "Li", "Li", "Li", "Li", "Li", "Li", "Li", "Li", "Li", "Li", "Li", "Li", "Li", "Li", "Li", "Li", "Li", "Li", "Li", "Li", "Li", "Li", "Li", "Li", "Li", "Li", "Li", "Li"], "positions_angstrom": [[-1.114, 6.449, 5.5], [-5.514, 6.449, 5.5], [-4.388, 2.076, 5.5], [-8.788, 2.076, 5.5], [-2.19, 2.667, 5.799], [-6.59, 2.667, 5.799], [-3.31, 7.04, 5.798], [-7.711, 7.04, 5.798], [-1.107, 0.04, 6.126], [-5.507, 0.04, 6.126], [-4.393, 4.414, 6.125], [-8.794, 4.414, 6.125], [-2.172, 5.077, 5.868], [-6.572, 5.077, 5.868], [-3.328, 0.704, 5.869], [-7.728, 0.704, 5.869], [-3.306, 5.819, 7.602], [-7.706, 5.819, 7.602], [-2.195, 1.445, 7.602], [-6.595, 1.445, 7.602], [-4.374, 2.12, 7.812], [-8.774, 2.12, 7.812], [-1.127, 6.493, 7.812], [-5.528, 6.493, 7.812], [-3.3, 8.232, 8.207], [-7.7, 8.232, 8.207], [-2.2, 3.859, 8.207], [-6.6, 3.859, 8.207], [-4.4, 4.54, 8.384], [0.0, 4.54, 8.384], [-1.1, 0.167, 8.384], [-5.5, 0.167, 8.384], [-1.107, 5.264, 9.762], [-5.505, 5.26, 9.766], [-4.398, 0.882, 9.759], [0.006, 0.883, 9.759], [-2.194, 1.574, 9.926], [-6.595, 1.579, 9.942], [-3.312, 5.963, 9.935], [-7.706, 5.954, 9.93], [-1.12, 7.676, 10.321], [-5.519, 7.686, 10.328], [-4.388, 3.302, 10.306], [-8.784, 3.302, 10.302], [-2.207, 4.004, 10.527], [-6.605, 3.99, 10.54], [-3.296, 8.352, 10.548], [-7.711, 8.36, 10.525], [-3.308, 4.727, 12.052], [-7.705, 4.706, 12.016], [-2.183, 0.352, 12.061], [-6.578, 0.372, 12.276], [-4.382, 1.046, 11.99], [-8.799, 1.047, 11.997], [-1.097, 5.42, 12.006], [-5.497, 5.401, 12.015], [-3.308, 7.146, 12.424], [-7.709, 7.123, 12.349], [-2.188, 2.757, 12.335], [-6.591, 2.735, 12.393], [-4.359, 3.382, 12.592], [-8.774, 3.392, 12.584], [-1.108, 7.78, 12.648], [-5.524, 7.733, 12.64], [-3.057, 13.53, 14.227], [-2.237, 9.252, 14.272], [-1.009, 15.372, 14.583], [-5.041, 11.891, 14.681], [-5.207, 9.108, 14.468], [-5.479, 15.206, 14.609], [-0.426, 11.564, 14.662], [-7.875, 8.872, 14.476], [-7.629, 13.602, 14.182], [-1.868, 13.229, 17.0], [-0.872, 10.229, 17.17], [-0.103, 7.491, 17.161], [-4.855, 13.51, 17.169], [-3.777, 10.48, 17.024], [-3.161, 7.384, 16.635], [-7.759, 13.51, 17.084], [-6.822, 10.715, 16.786], [-6.089, 7.798, 17.191], [-2.916, 11.927, 19.524], [-1.938, 9.011, 19.524], [-0.961, 14.843, 19.524], [-5.85, 11.927, 19.524], [-4.872, 9.011, 19.524], [-3.894, 14.843, 19.524], [0.017, 11.927, 19.524], [-7.805, 9.011, 19.524], [-6.828, 14.843, 19.524], [-1.938, 13.385, 21.981], [-0.961, 10.469, 21.981], [0.017, 7.554, 21.981], [-4.872, 13.385, 21.981], [-3.894, 10.469, 21.981], [-2.916, 7.554, 21.981], [-7.805, 13.385, 21.981], [-6.828, 10.469, 21.981], [-5.85, 7.554, 21.981]]}, "structure_relaxed_by_DFT": {"cell_angstrom": [[0.0, 8.747, 0.0], [-8.8, 0.0, 0.0], [0.0, 0.0, 27.481]], "elements": ["B", "B", "B", "B", "Mo", "Mo", "Mo", "Mo", "Mo", "Mo", "Mo", "Mo", "B", "B", "B", "B", "B", "B", "B", "B", "Mo", "Mo", "Mo", "Mo", "Mo", "Mo", "Mo", "Mo", "B", "B", "B", "B", "B", "B", "B", "B", "Mo", "Mo", "Mo", "Mo", "Mo", "Mo", "Mo", "Mo", "B", "B", "B", "B", "B", "B", "B", "B", "Mo", "Mo", "Mo", "Mo", "Mo", "Mo", "Mo", "Mo", "B", "B", "B", "B", "Li", "Li", "Li", "Li", "Li", "Li", "Li", "Li", "Li", "Li", "Li", "Li", "Li", "Li", "Li", "Li", "Li", "Li", "Li", "Li", "Li", "Li", "Li", "Li", "Li", "Li", "Li", "Li", "Li", "Li", "Li", "Li", "Li", "Li", "Li", "Li"], "positions_angstrom": [[-1.114, 6.449, 5.5], [-5.514, 6.449, 5.5], [-4.388, 2.076, 5.5], [-8.788, 2.076, 5.5], [-2.19, 2.667, 5.799], [-6.59, 2.667, 5.799], [-3.31, 7.04, 5.798], [-7.711, 7.04, 5.798], [-1.107, 0.04, 6.126], [-5.507, 0.04, 6.126], [-4.393, 4.414, 6.125], [-8.794, 4.414, 6.125], [-2.172, 5.077, 5.868], [-6.572, 5.077, 5.868], [-3.328, 0.704, 5.869], [-7.728, 0.704, 5.869], [-3.306, 5.819, 7.602], [-7.706, 5.819, 7.602], [-2.195, 1.445, 7.602], [-6.595, 1.445, 7.602], [-4.374, 2.12, 7.812], [-8.774, 2.12, 7.812], [-1.127, 6.493, 7.812], [-5.528, 6.493, 7.812], [-3.3, 8.232, 8.207], [-7.7, 8.232, 8.207], [-2.2, 3.859, 8.207], [-6.6, 3.859, 8.207], [-4.4, 4.54, 8.384], [0.0, 4.54, 8.384], [-1.1, 0.167, 8.384], [-5.5, 0.167, 8.384], [-1.11, 5.266, 9.752], [-5.507, 5.264, 9.754], [-4.392, 0.885, 9.758], [0.014, 0.887, 9.758], [-2.183, 1.575, 9.909], [-6.587, 1.577, 9.908], [-3.319, 5.954, 9.909], [-7.713, 5.953, 9.906], [-1.118, 7.677, 10.327], [-5.522, 7.681, 10.328], [-4.382, 3.3, 10.306], [-8.782, 3.3, 10.304], [-2.209, 3.993, 10.509], [-6.608, 3.985, 10.512], [-3.291, 8.349, 10.529], [-7.695, 8.35, 10.517], [-3.298, 4.698, 12.01], [-7.696, 4.681, 11.97], [-2.2, 0.313, 12.023], [-6.593, 0.333, 12.229], [-4.408, 1.035, 11.98], [-8.811, 1.033, 11.986], [-1.087, 5.397, 11.988], [-5.488, 5.382, 11.987], [-3.31, 7.119, 12.394], [-7.708, 7.107, 12.357], [-2.187, 2.734, 12.325], [-6.593, 2.714, 12.361], [-4.357, 3.366, 12.594], [-8.766, 3.376, 12.584], [-1.116, 7.759, 12.646], [-5.523, 7.719, 12.641], [-3.044, 13.506, 14.187], [-2.254, 9.232, 14.239], [-1.003, 15.362, 14.57], [-5.062, 11.822, 14.693], [-5.192, 9.062, 14.494], [-5.447, 15.185, 14.588], [-0.357, 11.491, 14.653], [-7.86, 8.921, 14.482], [-7.595, 13.565, 14.134], [-1.884, 13.218, 16.983], [-0.929, 10.303, 17.164], [-0.091, 7.544, 17.119], [-4.853, 13.474, 17.162], [-3.805, 10.428, 17.023], [-3.12, 7.386, 16.715], [-7.774, 13.512, 17.057], [-6.834, 10.665, 16.883], [-6.07, 7.74, 17.171], [-2.916, 11.932, 19.482], [-1.938, 9.017, 19.482], [-0.961, 14.848, 19.482], [-5.85, 11.932, 19.482], [-4.872, 9.017, 19.482], [-3.894, 14.848, 19.482], [0.017, 11.932, 19.482], [-7.805, 9.017, 19.482], [-6.828, 14.848, 19.482], [-1.938, 13.39, 21.939], [-0.961, 10.475, 21.939], [0.017, 7.559, 21.939], [-4.872, 13.39, 21.939], [-3.894, 10.475, 21.939], [-2.916, 7.559, 21.939], [-7.805, 13.39, 21.939], [-6.828, 10.475, 21.939], [-5.85, 7.559, 21.939]]}, "work_of_adhesion_is_capped": "The calculated work to part is larger than the metal's own work of cohesion, so the work of adhesion is the latter. The work to part is the interface's, and a margin of under about 0.1 J/m² doesn't settle which would break first.", "notes_on_the_results": {"warnings": ["The first layer's atoms have moved sideways against one another by 0.9 Å in rms, so that layer has turned or rearranged under the rest of the film, and the results are for that structure. In PET-MAD this placing takes 2.13 J/m² to part, against a median of 2.12 for all 16."]}, "run_times": ["search of a film's placings with PET-MAD (100 atoms): 82 s on 16 vCPUs (AMD EPYC).", "r²SCAN+rVV10 relaxation of a slab, 5 runs (36 to 100 atoms): 31 to 341 s each on 16 vCPUs (AMD EPYC, Intel Xeon)."]}